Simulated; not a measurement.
{"property": "adsorption energy", "adsorbate": "AlMe3", "adsorbate_name": "trimethylaluminium", "adsorbate_formula": "C3H9Al", "surface": "bare RuAl(110)", "series": ["Adsorption of the methylaluminium chlorides on bare RuAl(110), changing the number of Cl", "Adsorption of compounds of Al on bare RuAl(110), changing the ligands", "Adsorption of the compounds MMe3 on bare RuAl(110), changing the central atom M", "Adsorption of AlMe3 on bare silicides and aluminides, changing the compound"], "definition": "The energy of the slab with one adsorbate, less those of the relaxed clean slab and the free adsorbate, so that a negative one means binding. It has no zero-point, thermal or spin–orbit term.", "method": "Plane-wave PAW DFT, with a dipole correction and Gaussian smearing of 0.2 eV, extrapolated to none. r²SCAN+rVV10 relaxed the slabs at a cutoff of 570 eV with a shifted 2×2 mesh, and their energies are single points with a Γ-centred 3×3 mesh. rev-vdW-DF2 and vdW-DF2 each relaxed the lowest structure and its references again, with no search of its own (so a looser form may be lower in it) and with the slab scaled to its own lattice, at 510 eV (570 for vdW-DF2). The free adsorbate is in a box, at Γ with 0.01 eV of smearing, relaxed from a conformer that the learned potential OrbMol chose. The DFT code's cutoffs are the middle of a smooth edge, and its single points have its search for lower electronic states. The slab's runs have no spin, though r²SCAN+rVV10 would lower the clean one's free energy at this smearing by 0.04 eV by making it magnetic, which is probably an artefact.", "slab": "The slab was cut from the bulk crystal, with 4 atomic layers. The lowest 2 are held at the bulk's places. Its cell has 32 Ru and 32 Al, and one adsorbate on one side, which is 1.00 per nm².", "search": "The learned potential PET-MAD with D3 and another learned potential proposed poses from 240 starts and 48 further moves. DFT took a few steps in 10 trials, and went on to relax 5. The search was for the whole molecule, and didn't look for its reactions, whose products may lie much lower. Starts were put in contact, so a barrier may lie between the gas and a structure here.", "known_errors": "Against 16 measured energies of NH₃ and small organic molecules on Cu, Ag, Au and Pt, r²SCAN+rVV10 failed our check. It missed them by 0.22 eV on average (31% of their mean), always binding too strongly, and changes between like cases by 0.22 eV (42%). The other methods' errors in the energies were 11% in rev-vdW-DF2, 34% in vdW-DF2 and 55% in RPBE (4 cases). None of those adsorbates had Al. Against the RPA on its own structures, on Cu, Ru, Mo and TiN, r²SCAN+rVV10 bound molecules more strongly by 0.42 eV on average (44%, in 38 cases), and atoms and radicals by 0.45 eV (12%, in 17). rev-vdW-DF2 did so by 21% and 13%. In 70 random cases, two searches that were at least as thorough as this one differed by over 0.05 eV in five (by up to 1.2 eV, or about 50%), and in a sixth only one of them found a minimum with the molecule whole. So a lower structure is missed in a few per cent or more. In 25 cases, 1.3 to 2 times the area moved the energy by 0.02 eV on average (1%), and 0.19 at most. On ten metallic faces two more held layers moved CO's and O's energies by 0.06 eV on average (2%), and by 0.13 at most.", "notes": ["The energies count from a single molecule, but its vapour can be largely dimers or larger clusters, from which it would bind less strongly."], "adsorption_energy_eV": {"r²SCAN+rVV10": -2.15, "rev-vdW-DF2": -1.85, "vdW-DF2": -0.81}, "agreement": "The 3 functionals agree on the sign. They span 1.34 eV, or 62% of r²SCAN+rVV10's value.", "the_same_from_half_of_Al2Me6_eV": {"r²SCAN+rVV10": -1.59, "rev-vdW-DF2": -1.41, "vdW-DF2": -0.6}, "log10_of_the_desorption_rate_per_s": {"about": "Only an estimate, which takes the binding energy for the barrier. Its prefactor of 1e16 per second is assumed, and could be off by two or three powers of ten. Each 0.1 eV of error in the energy is about another, and r²SCAN+rVV10 mostly binds too strongly, so the true rate is probably higher, and may lie outside the range. A reaction may come first.", "150 °C": {"r²SCAN+rVV10": -10, "range_over_the_functionals": [-10, 6]}, "300 °C": {"r²SCAN+rVV10": -3, "range_over_the_functionals": [-3, 9]}}, "in_r²SCAN+rVV10": {"geometry": {"about": "A bond here is a distance within 0.4 Å of the sum of two covalent radii, or 0.3 Å with H.", "binding": "Its Al is bonded to 1 Al and 2 Ru of the surface; 2 of its C are each bonded to 1 Ru of the surface.", "bonds_to_the_surface": {"adsorbate Al (which had bonds to 3 C) to surface Ru": {"ang": [2.51, 2.51], "bond_index_ICOBI": [0.3, 0.3]}, "adsorbate C (which had bonds to 1 Al and 3 H) to surface Ru": {"ang": [2.33, 2.34], "bond_index_ICOBI": [0.37, 0.36]}, "adsorbate Al (which had bonds to 3 C) to surface Al": {"ang": [2.68], "bond_index_ICOBI": [0.33]}}, "height_of_its_lowest_Al_over_the_outermost_Al_and_Ru_ang": 2.09, "its_most_changed_bonds_free_and_adsorbed_ang": {"Al–C": [[1.953, 2.13], [1.953, 2.126], [1.953, 1.965]], "C–H": [[1.095, 1.114], [1.095, 1.114], [1.095, 1.087], [1.092, 1.087]]}, "angles_free_and_adsorbed_deg": {"at its bonded Al": [[120.0, 120.0, 120.0], [102.5, 102.7, 120.8]]}, "largest_move_in_the_slab_but_for_H_ang": {"Ru": 0.21}, "shortest_distance_to_its_periodic_images_ang": 5.24}, "parts_of_the_energy_eV": {"straining_the_slab": 0.31, "straining_the_adsorbate": 2.06, "between_its_periodic_images_without_the_slab": 0.0, "joining_the_two_in_those_shapes": -4.52}, "rVV10's_term_within_the_whole_eV": -0.48, "bader_charges_e": {"warning": "Some basins in these runs were ill defined or lay off the nuclei, so these charges are less sure than usual.", "net_on_the_adsorbate's_atoms": 0.33, "at_its_closest_bonds_before_and_after": {"adsorbate C (which had bonds to 1 Al and 3 H)": [-0.75, -0.55], "surface Ru": [-1.84, -1.85], "adsorbate Al (which had bonds to 3 C)": [2.35, 2.24], "surface Al": [1.72, 1.87]}}, "dipole_of_the_free_adsorbate_debye": 0.0, "work_function_clean_and_covered_eV": [4.82, 4.35], "d_band_centre_of_the_clean_site_from_the_fermi_level_eV": {"Ru": -0.92}, "other_relaxed_structures": [{"binding": "Its Al is bonded to 1 Al and 2 Ru of the surface; 2 of its C are each bonded to 1 Ru of the surface.", "closest_bonds": ["adsorbate Al (which had bonds to 3 C) to surface Ru, 2.54 Å", "adsorbate Al (which had bonds to 3 C) to surface Ru, 2.57 Å"], "energy_from_the_same_zero_eV": -2.12}, {"binding": "It is split into C2H6Al (bonded to the surface's Ru) and CH3 (bonded to the surface's Ru). Within the adsorbate 1 Al–C bond opened.", "energy_from_the_same_zero_eV": -2.07}], "structure": {"about": "In Å, from the slab's nearest atom, with z along the outward normal.", "cell_ang": [[11.907, 0.0, 0.0], [-5.954, 8.42, 0.0], [0.0, 0.0, 27.0]], "adsorbate": ["Al 1.54 -0.58 1.90", "C 3.40 0.39 2.28", "H 4.05 -0.37 2.71", "H 2.68 0.64 3.10", "H 3.94 1.33 2.22", "C -0.30 0.41 2.28", "H -0.83 1.36 2.22", "H 0.42 0.64 3.10", "H -0.97 -0.34 2.70", "C 1.53 -2.03 3.22", "H 2.41 -2.66 3.11", "H 1.52 -1.66 4.25", "H 0.65 -2.66 3.09"], "nearest_atoms_of_the_slab": ["Ru 0.00 0.00 0.00", "Ru 3.09 -0.01 0.00", "Al -1.44 2.13 -0.24", "Al 4.53 2.13 -0.24", "Al 1.54 -2.10 -0.30", "Al 1.55 2.07 -0.22", "Al 4.53 -2.13 -0.21", "Al -1.44 -2.12 -0.21", "Ru 6.01 0.00 -0.22", "Ru -2.92 0.00 -0.22", "Ru 0.06 -4.22 -0.21", "Ru 3.02 -4.22 -0.22", "Ru 0.08 4.21 -0.22", "Ru 3.01 4.21 -0.21"]}}, "as_the_other_functionals_relaxed_it": {"rev-vdW-DF2": {"lattice_longer_by_percent": 0.5, "bond_from_its_Al_to_Ru_ang": 2.52}, "vdW-DF2": {"lattice_longer_by_percent": 2.7, "binding": "Its Al is bonded to 2 Ru of the surface; 1 of its C is bonded to 1 Ru of the surface.", "bond_from_its_Al_to_Ru_ang": 2.66}}, "orbital_levels_from_the_vacuum_eV": {"about": "An empty level within 1.2 eV of the vacuum is left out.", "r²SCAN+rVV10": {"free_adsorbate": {"highest_filled": -6.51}}}, "runs_below": "They are those on the slab with its adsorbate, and any that ran out of memory. The references' had like inputs, and are left out with their warnings. The first steps were stopped after six on purpose, which the DFT code can call a failure.", "run_times": ["relaxations with a learned potential, and not DFT (77 atoms): 35 s on one shared H100.", "search for poses with the learned potential PET-MAD-S 1.6.0 and D3 (77 atoms): 915 s on 16 vCPUs (AMD EPYC).", "r²SCAN+rVV10 first steps from several poses in the DFT code, 3 runs (77 atoms): 224 to 734 s each on 8 vCPUs (AMD EPYC).", "r²SCAN+rVV10 relaxation, 4 runs (77 atoms): 191 to 335 s each on 8 vCPUs (AMD EPYC).", "r²SCAN+rVV10 single point, 3 runs (77 atoms): 204 to 560 s each on 8 vCPUs (AMD EPYC).", "rev-vdW-DF2 relaxation (77 atoms): 120 s on 8 vCPUs (AMD EPYC).", "rev-vdW-DF2 single point (77 atoms): 78 s on 8 vCPUs (AMD EPYC).", "vdW-DF2 relaxation (77 atoms): 705 s on 8 vCPUs (AMD EPYC).", "vdW-DF2 single point (77 atoms): 104 s on 8 vCPUs (AMD EPYC).", "run in the DFT code that needed more memory: 50 s on 8 vCPUs (AMD EPYC)."]}